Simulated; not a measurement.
{"formula": "Ca6Co3FeO12", "space_group": "C2", "property": "piezoelectric response", "method": {"name": "r²SCAN+U (U = 2.3 eV on Co and 2.5 eV on Fe), from the Berry phases and stresses of strained cells, the Born charges and the vibrations at Γ, at 0 K", "program": "dft", "known_error": "In our tests of r²SCAN on three crystals like wurtzite, d₃₃ was 2 to 20% from the measured one, and a soft crystal's coefficients, or those whose electrons' and atoms' parts largely cancel, can be much further off; none of those tests was on a magnet."}, "notes": ["The coefficients are the independent ones of one domain, in Voigt's notation, with x along a and y in the plane of a and b. e is for a held strain, and d for a free crystal. Both change sign in the inverted crystal.", "The remaining notes are on the crystal's structure and ground state.", "In our tests on oxides, the gap in r²SCAN with a U missed measured ones by 0.5 eV on average, and was about as often too wide as too narrow.", "r²SCAN+U can choose the wrong magnetic order, or give one to a crystal that really has none.", "With a U, an order of the d orbitals can distort a crystal far more than it really does."], "caution": "Some of these results are doubtful; see the notes after them.", "values": {"largest_longitudinal_e_C_per_m2": null, "largest_longitudinal_d_pC_per_N": null, "largest_shear_d_pC_per_N": null, "size_of_hydrostatic_d_pC_per_N": null, "largest_longitudinal_g_mV_m_per_N": null, "largest_thickness_coupling_k2_percent": null, "largest_shear_thickness_coupling_k2_percent": null, "largest_clamped_film_e31f_C_per_m2": null, "largest_harvesting_figure_GPa": null, "e_C_per_m2": null, "d_pC_per_N": null}, "structure": {"cell": {"a": 8.673, "b": 9.051, "c": 6.288, "beta": 93.54}, "sites": [["Ca", "2a", 0, 0, 0], ["Ca", "2b", 0, 0.2401, 0.5], ["Ca", "4c", 0.1826, 0.5542, 0.6318], ["Ca", "4c", 0.1827, 0.6835, 0.1315], ["Co", "2a", 0, 0.3641, 0], ["Co", "4c", 0.2493, 0.3704, 0.2506], ["Fe", "2b", 0, 0.8705, 0.5], ["O", "4c", 0.0592, 0.7716, 0.7901], ["O", "4c", 0.0611, 0.4708, 0.2922], ["O", "4c", 0.124, 0.0347, 0.6589], ["O", "4c", 0.1242, 0.2054, 0.1598], ["O", "4c", 0.2201, 0.4341, 0.9613], ["O", "4c", 0.2226, 0.8048, 0.4597]], "relaxed_in": "r²SCAN+U (U = 2.3 eV on Co and 2.5 eV on Fe)", "starting_structure": "a calculated one from the Materials Project"}, "ground_state": {"method": "r²SCAN+U", "program": "dft", "energy_above_hull_meV_per_atom": 11, "magnetic_order": "antiferromagnetic", "kind_of_order_is_decided_in_this_method": false}, "notes_on_the_results": {"notes": ["No reliable coefficients were found. With the atoms free, the lowest eigenvalue of the elastic constants, which counts a shear's constant twice, is −406.6 GPa. That rests on the vibration at 20 cm⁻¹, a small error in which would change it greatly, so the calculation can't tell whether the crystal is mechanically stable. The lowest eigenvalue belongs to the strain ε₆, with x along a and y in the plane of a and b. What the strained cells gave in r²SCAN+U follows. Those numbers are for a cell that is held in this shape, and don't count as results. Elastic constants, with the atoms free and no field: C₁₁ = 266, C₁₂ = 93.5, C₁₃ = 98.4, C₂₂ = 253, C₂₃ = 72.6, C₃₃ = 264, C₄₄ = 67.2, C₅₅ = 107, C₆₆ = −203, C₁₅ = 37.6, C₂₅ = −13.9, C₃₅ = 9.8 and C₄₆ = −9.7 GPa. Piezoelectric stress coefficients, with x along a and y in the plane of a and b: e₁₄ = −0.20, e₁₆ = −12.00, e₂₁ = 0.03, e₂₂ = −0.10, e₂₃ = −0.06, e₂₅ = 0.00, e₃₄ = 0.27 and e₃₆ = 16.38 C/m².", "The lowest vibration at Γ, at 20 cm⁻¹, is too near zero to tell whether the crystal would distort.", "The remaining notes are on the crystal's structure and ground state.", "The crystal's relaxation began in space group R32 with 22 atoms in the primitive cell, and didn't keep that symmetry."]}, "run_times": {"this_property": ["r²SCAN+U finite-difference Γ-point phonons with their ground state (44 atoms, 54 k-points, spin-polarised): 2.2 h on 16 vCPUs (Intel Xeon).", "r²SCAN+U single point with Berry-phase polarisation, 76 runs (44 atoms, spin-polarised): from 2.3 min (96 k-points) to 12 min (120 k-points) on 16 vCPUs, summing to 8.6 h.", "HSE06 single point (44 atoms, 20 k-points, spin-polarised): 56 min on 16 vCPUs (Intel Xeon).", "HSE06 DFPT permittivity and Born charges with their ground state (44 atoms, 20 k-points, further k-points of its own for the field's response, spin-polarised): 36 min on 32 vCPUs (Intel Xeon).", "Together these used 207 vCPU-hours."]}}